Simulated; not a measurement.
{"conductor": "Re (hcp)", "boundary": "(11-26)[1-100] symmetric tilt boundary", "disorientation_deg": 57, "series": ["The resistance of grain boundaries in Re (hcp): symmetric tilt about [1-100]", "The resistance of the (11-26)[1-100] symmetric tilt boundary in hcp conductors"], "method": "Landauer transmission at zero bias between two semi-infinite perfect crystals, from plane-wave PAW DFT in our DFT code, in r²SCAN, PBEsol, LAK (the meta-GGA of Lebeda, Aschebrock and Kümmel) and PBEsol+SOC (with spin–orbit coupling), all on one structure. The junction's potential comes from a slab of 152 atoms, with about 15 Å or more of each crystal, k-points that span 38 Å or more, a Gaussian smearing of 0.1 eV and no search for lower electronic states. Each crystal's potential comes from a bulk run of its own. The plane waves fade out smoothly around 420 eV in r²SCAN, 330 eV in PBEsol, 570 eV in LAK and 330 eV in PBEsol+SOC. The conductance per area, G, is averaged over the electrons' energies at 300 K, with the atoms at rest, and is summed over 298 inequivalent k-points in r²SCAN, which the program refined. With G₁ and G₂ the perfect crystals' ballistic conductances, the specific resistance is 1/G − (1/G₁ + 1/G₂)/2, a formula that takes the arriving electrons' directions to be randomised. 1 fΩ m² is 10⁻¹⁵ Ω m². In r²SCAN, PBEsol, LAK and PBEsol+SOC we left out the program's second self-consistent run, at 300 K and on refined k-points.", "structure_found_by": "The clean boundary is flat, ordered and at 0 K. 544 trials on interatomic potentials, ranked by the learned potential PET-MAD, proposed its forms. r²SCAN relaxed the best in a periodic bicrystal, whose boundaries are about 13 Å apart, and this is the lowest that ended soundly, or the simplest that ties with it. It was then set between two perfect crystals at r²SCAN's lattice, which were held at the offset of that bicrystal's grains, and r²SCAN relaxed the 20 Å between them again, in a slab with about 7 Å or more of each.", "tests": "On 15 ordered grain boundaries in 11 conductors, 25 Å of each crystal in the slab changed the resistance by at most 0.5%. Relaxing a region about 10 Å thicker around each of those boundaries changed its resistance by at most 2%. As a second code, SIESTA with TBtrans repeated 200 of our smaller ordered boundaries in PBEsol, on the same structures and by the same formula. Of those, 95 had a guest, and 183 were drawn at random. It gave no result on 2 more. Our DFT code's whole resistance differed from SIESTA's by a median 1.3%, and by at most 20%.", "lab_check": "This method missed its lab check. As a share of what measured polycrystals show for each boundary crossed, which is itself uncertain by up to twofold, the median resistance of clean coincidence boundaries was about 90% in Al, 20% in Cu and 20% in Ni. Against less certain measurements it was about 50% in Au and 80% in Mo. Aluminium's coherent twin resisted 9 times as much as in its one measurement, in each of two programs. Earlier studies by this method missed too, as real boundaries in bulk metals resisted more than the calculated ones.", "doubts": ["Some of these results are doubtful; see the notes after them."], "results": {"r²SCAN": {"specific_resistance_fOhm_m2": 0.84, "conductance_per_fOhm_m2": 0.6446, "perfect_crystal's_ballistic_conductance_per_fOhm_m2": 1.41, "percent_of_channels_reflected": 54.2, "program's_estimate_of_the_k_sum's_error_in_the_conductance_percent": 0.9}, "PBEsol": {"specific_resistance_fOhm_m2": 0.805, "conductance_per_fOhm_m2": 0.665, "perfect_crystal's_ballistic_conductance_per_fOhm_m2": 1.43, "percent_of_channels_reflected": 53.6, "program's_estimate_of_the_k_sum's_error_in_the_conductance_percent": 0.9}, "LAK": {"specific_resistance_fOhm_m2": 0.922, "conductance_per_fOhm_m2": 0.6003, "perfect_crystal's_ballistic_conductance_per_fOhm_m2": 1.34, "percent_of_channels_reflected": 55.3, "program's_estimate_of_the_k_sum's_error_in_the_conductance_percent": 0.8}, "PBEsol+SOC": {"specific_resistance_fOhm_m2": 1.2, "conductance_per_fOhm_m2": 0.4576, "perfect_crystal's_ballistic_conductance_per_fOhm_m2": 1.01, "percent_of_channels_reflected": 54.8, "program's_estimate_of_the_k_sum's_error_in_the_conductance_percent": 0.8}}, "range_across_methods_as_percent_of_their_mean": 41.7, "resistivity_that_one_such_boundary_across_a_line_every_10_nm_would_add_uOhm_cm": {"r²SCAN": 8.4, "PBEsol": 8.05, "LAK": 9.22, "PBEsol+SOC": 12.0}, "copper_calculated_likewise": {"boundary": "Σ5 (210)[001] symmetric tilt boundary", "specific_resistance_fOhm_m2": {"r²SCAN": 0.142, "PBEsol": 0.14, "LAK": 0.146}, "this_boundary's_over_that": {"r²SCAN": 5.9, "PBEsol": 5.8, "LAK": 6.3}}, "the_boundary": {"about": "In r²SCAN, for the clean boundary in the periodic bicrystal. A bond joins atoms within 3.32 Å. An atom is disturbed if its neighbours lie, as a root mean square, over a tenth of the shortest bond from their places in either grain.", "lattice_constants_A": [2.758, 2.758, 4.462], "energy_J_m2": 1.587, "excess_volume_A3_per_A2": 0.16, "repeat's_area_A2": 44.9, "the_boundary's_plane_is": "a mirror", "disturbed_atoms_per_nm2": 26.7, "net_bonds_missing_per_nm2": 4.5, "shortest_distances_A": {"bicrystal": {"Re–Re": 2.54}, "bulk": {"Re–Re": 2.74}}}, "its_electrons": {"method": "r²SCAN", "percent_reflected_at_0.15_eV_below_the_Fermi_level_at_it_and_0.15_eV_above": [55, 54, 55], "least_and_most_Bader_charge_e": {"between_the_crystals": {"Re": [-0.06, 0.03]}, "in_the_lower_crystal": {"Re": 0.0}}}, "structure": {"repeat_in_the_plane_A": [[4.7775, 0.0, 0.0], [0.0, 9.4011, 0.0]], "lower_crystal": {"fills_the_heights_below_A": 2.698, "vectors_A": [[4.7775, 0.0, 0.0], [0.0, 9.4011, 0.0], [-2.3887, 1.2139, 0.6546]], "atoms_A": [["Re", 2.787, 7.051, 6.298], ["Re", 4.379, 8.11, 4.335]]}, "atoms_between_A": [["Re", 0.392, 0.983, 3.021], ["Re", 4.385, 5.683, 3.021], ["Re", 2.787, 2.2, 3.663], ["Re", 1.991, 6.901, 3.663], ["Re", 0.397, 3.396, 4.358], ["Re", 4.38, 8.097, 4.358], ["Re", 2.789, 4.634, 4.978], ["Re", 1.988, 9.335, 4.978], ["Re", 0.405, 5.828, 5.669], ["Re", 4.372, 1.127, 5.669], ["Re", 2.785, 7.052, 6.276], ["Re", 1.993, 2.351, 6.276], ["Re", 0.397, 8.276, 6.957], ["Re", 4.38, 3.575, 6.957], ["Re", 2.789, 0.045, 7.626], ["Re", 1.989, 4.746, 7.626], ["Re", 4.382, 6.035, 8.228], ["Re", 0.396, 1.335, 8.228], ["Re", 1.958, 7.159, 8.901], ["Re", 2.819, 2.458, 8.901], ["Re", 4.379, 8.459, 9.594], ["Re", 0.398, 3.759, 9.594], ["Re", 1.883, 0.213, 10.202], ["Re", 2.894, 4.913, 10.202], ["Re", 0.306, 6.199, 10.998], ["Re", 4.472, 1.498, 10.998], ["Re", 2.043, 2.679, 11.328], ["Re", 2.735, 7.379, 11.328], ["Re", 1.975, 5.076, 12.596], ["Re", 2.802, 0.375, 12.596], ["Re", 4.448, 3.73, 12.596], ["Re", 0.33, 8.431, 12.596], ["Re", 2.735, 7.379, 13.865], ["Re", 2.043, 2.679, 13.865], ["Re", 4.472, 1.498, 14.195], ["Re", 0.306, 6.199, 14.195], ["Re", 1.883, 0.213, 14.991], ["Re", 2.894, 4.913, 14.991], ["Re", 4.379, 8.459, 15.599], ["Re", 0.398, 3.759, 15.599], ["Re", 1.958, 7.159, 16.292], ["Re", 2.819, 2.458, 16.292], ["Re", 4.382, 6.035, 16.965], ["Re", 0.396, 1.335, 16.965], ["Re", 2.789, 0.045, 17.567], ["Re", 1.989, 4.746, 17.567], ["Re", 0.397, 8.276, 18.236], ["Re", 4.38, 3.575, 18.236], ["Re", 1.993, 2.351, 18.917], ["Re", 2.785, 7.052, 18.917], ["Re", 4.372, 1.127, 19.524], ["Re", 0.405, 5.828, 19.524], ["Re", 1.988, 9.335, 20.215], ["Re", 2.789, 4.634, 20.215], ["Re", 4.38, 8.097, 20.835], ["Re", 0.397, 3.396, 20.835], ["Re", 1.991, 6.901, 21.53], ["Re", 2.787, 2.2, 21.53], ["Re", 4.385, 5.683, 22.172], ["Re", 0.392, 0.983, 22.172]], "upper_crystal": {"fills_the_heights_above_A": 22.495, "vectors_A": [[-4.7775, 0.0, 0.0], [0.0, -9.4011, 0.0], [2.3887, -1.2139, 0.6546]], "atoms_A": [["Re", 1.991, 2.35, 18.895], ["Re", 0.398, 1.291, 16.931]]}}, "notes_on_the_results": {"doubts": ["In the transmission's longer slab r²SCAN leaves a force of 0.15 eV/Å on a relaxed atom."]}, "run_times": ["r²SCAN relaxation between two leads, in our DFT code (104 atoms): 131 s on 32 vCPUs (AMD EPYC 9755).", "r²SCAN transmission in our DFT code (152 atoms): 79 s on one H100.", "PBEsol transmission in our DFT code (152 atoms): 92 s on one H100.", "LAK transmission in our DFT code (152 atoms): 102 s on one H100.", "PBEsol+SOC transmission in our DFT code (152 atoms): 602 s on one H100."]}